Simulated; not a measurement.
{"material": "amorphous Hf₃₃La₂₆Al₂₄Y₁₇ oxide", "nominal_atomic_percent": {"Al": 9.01, "Hf": 12.38, "La": 9.76, "O": 62.48, "Y": 6.38}, "how_its_cells_were_made": "The learned potential PET-MAD-S 1.6 cooled 6 melts of about 100 atoms (starting temperature 4200 to 4500 K) at 91 to 99 K/ps, with its pressure corrected to DFT's, to 45% of their starting temperature, and then to 300 K in a few ps. VASP, in r²SCAN+rVV10 without spin, then relaxed each glass's atoms and volume at 0 K. Springs kept the hot anions from pairing. So fast a quench leaves more disorder than a real glass has, and the composition may really crystallise or unmix.", "cell": "Number 1 of 6. One cell's values scatter about the glass's.", "atoms_in_the_cell": {"Al": 9, "Hf": 12, "La": 10, "O": 63, "Y": 7}, "structure": {"method": "A learned potential's quench, last relaxed in r²SCAN+rVV10 by our DFT code.", "cubic_cell_side_angstrom": 11.125, "positions_angstrom": {"Al": [[4.58, 3.23, 7.76], [8.76, 7.89, 3.15], [9.58, 0.75, 0.23], [10.71, 4.1, 11.0], [2.47, 7.7, 7.08], [2.91, 10.14, 1.39], [5.96, 9.28, 10.14], [9.11, 0.16, 5.72], [1.45, 6.16, 4.6]], "Hf": [[4.68, 3.11, 2.57], [10.6, 8.6, 5.99], [1.44, 10.96, 7.03], [7.93, 6.86, 10.99], [7.28, 4.23, 8.33], [6.78, 8.22, 4.99], [5.43, 6.95, 8.26], [2.78, 7.39, 10.33], [3.52, 1.73, 5.28], [8.96, 9.52, 8.55], [2.18, 5.42, 1.92], [11.02, 10.76, 3.17]], "La": [[6.53, 10.96, 2.73], [1.4, 2.11, 1.56], [3.15, 1.01, 9.64], [11.03, 8.45, 0.81], [5.23, 10.43, 7.26], [3.37, 8.98, 4.34], [10.37, 2.52, 8.28], [5.18, 5.24, 5.16], [9.06, 5.67, 5.84], [8.32, 4.69, 2.27]], "O": [[9.08, 5.03, 8.09], [7.19, 8.76, 2.98], [4.19, 8.08, 7.02], [9.32, 5.21, 10.87], [11.05, 1.59, 3.24], [5.59, 10.98, 9.9], [10.68, 10.55, 5.21], [7.84, 6.39, 3.84], [3.27, 10.9, 5.64], [10.19, 8.94, 2.92], [9.03, 11.03, 9.87], [6.73, 8.46, 0.34], [0.45, 4.37, 9.47], [6.45, 3.85, 3.46], [9.5, 1.81, 6.15], [6.66, 6.91, 6.53], [8.83, 8.36, 4.99], [0.22, 4.28, 6.69], [5.36, 1.62, 4.04], [7.25, 3.94, 6.34], [11.06, 6.84, 5.13], [9.25, 3.86, 4.22], [10.77, 10.95, 1.12], [3.73, 6.46, 0.75], [4.85, 1.59, 7.09], [10.37, 2.34, 11.03], [2.95, 2.26, 3.41], [2.07, 7.09, 3.2], [5.69, 3.14, 9.26], [3.6, 3.6, 6.18], [2.98, 10.41, 8.17], [3.19, 3.22, 8.88], [4.37, 9.46, 2.14], [3.17, 3.75, 1.01], [5.14, 7.36, 4.14], [6.76, 5.93, 9.5], [8.21, 0.4, 4.22], [4.58, 8.29, 9.76], [3.77, 5.95, 9.21], [8.02, 0.93, 1.08], [0.49, 4.3, 1.34], [5.28, 4.94, 7.56], [4.07, 4.98, 3.03], [6.9, 8.75, 8.71], [3.06, 0.62, 0.78], [6.56, 5.74, 0.98], [1.17, 6.59, 0.21], [1.54, 1.6, 5.95], [8.15, 10.41, 6.92], [1.06, 1.04, 8.6], [9.03, 7.05, 1.59], [2.19, 9.13, 0.14], [1.76, 10.22, 2.8], [8.18, 2.62, 9.07], [2.53, 6.26, 6.01], [9.45, 8.02, 10.1], [1.56, 8.88, 6.14], [10.79, 9.96, 7.69], [5.69, 2.76, 0.86], [1.56, 7.15, 8.51], [1.32, 4.64, 3.76], [9.66, 7.67, 7.48], [5.73, 9.86, 5.05]], "Y": [[7.59, 2.49, 4.83], [4.76, 4.57, 10.78], [2.08, 4.71, 7.77], [0.17, 3.04, 4.87], [5.42, 7.38, 1.95], [10.54, 6.32, 9.04], [6.85, 1.59, 10.44]]}}, "density": {"method": "The volume that VASP's r²SCAN+rVV10 gave after the learned potential's quench.", "known_error": "It was 4% from the measured density (root mean square) in 45 oxide glasses and dense films.", "g_per_cm3": 6.52}, "thermal_conductivity": {"method": "Calculated by the harmonic theory of Allen and Feldman, in r²SCAN+rVV10 without spin, by our plane-wave PAW DFT code. That relaxed the cell's atoms again at its volume, to 0.003 eV/Å, and found its force constants by perturbation theory, at 500 eV and Γ. They were interpolated to 4×4×4 wavevectors, with the long-ranged forces of the Born charges. A mode's diffusivity sums its couplings to the others by the heat flux, and we gave that sum's delta function a Gaussian's standard deviation of 1.1 meV, which is four spacings of the lower half of the modes. The modes have Bose–Einstein statistics, and the structure is frozen at every temperature. Anharmonicity, the long free paths of sound waves, any electrons' heat and a film's interfaces are left out.", "known_error": "It usually reads low, and it failed its check on films. For about 55 bulk oxide glasses at room temperature, it gave a median 0.8 of the measured value, and 0.65 to 1.1 for eight in ten. About a quarter of those were measured as diffusivities, which we multiplied by our own heat capacities. For 19 oxide and nitride films the median was 0.8 too, but that range was 0.5 to 1.6, and it predicted the changes between one laboratory's films no better than assuming none. In–Zn and In–Ga–Zn oxides read 0.45 to 0.75, and no oxide of Hf or Zr could be checked. Other temperatures are nearly unchecked, and the cold values can be much lower still, as Si₃N₄'s was at 100 K.", "at_300_k_w_per_m_k": 0.774, "along_x_y_and_z_at_300_k_w_per_m_k": [0.74, 0.753, 0.829], "by_temperature_w_per_m_k": {"100 K": 0.391, "150 K": 0.538, "200 K": 0.645, "250 K": 0.721, "300 K": 0.774, "400 K": 0.84, "500 K": 0.876, "600 K": 0.898}}, "dielectric_response": {"method": "Perturbation theory in r²SCAN+rVV10 by our DFT code, on a shifted 2×2×2 mesh, with the ions' part from the harmonic modes at Γ. One soft mode can dominate that part in a cell.", "known_error": "These weren't themselves checked against measurements. In 356 oxide cells both constants were a median 2% above those of a method in VASP, whose static constant erred by about 25% against measured oxides. That one was 1.6 to 1.8 times too high for five of nine films with much La or Zr, and only 0.4 to 0.6 of the four highest measured constants, those of Nb₂O₅, SrTa₂O₆, LaLuO₃ and a bismuth borate.", "electronic_dielectric_constant": 3.89, "static_dielectric_constant": 19.5, "mean_born_charges_e": {"Al": 2.79, "Hf": 4.68, "La": 4.09, "O": -2.36, "Y": 3.8}}, "run_times": ["r²SCAN+rVV10 relaxation, perturbation theory with a field and Allen–Feldman sums in our DFT code (101 atoms): 687 s on 16 vCPUs (AMD EPYC)."]}